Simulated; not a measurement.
{"formula": "Fe2ICl6", "space_group": "C2/c", "property": "orbital make-up of the electronic states", "method": {"name": "r²SCAN+U+rVV10 (U = 2.5 eV on Fe), with Löwdin's projections of the states", "program": "our DFT code", "known_error": "In our tests on eleven compounds of Cr to Ni, VASP's U, which acts on other orbitals than our DFT code's, gave the d states 1 to 9 points more of the valence edge, in one made the lowest empty state another band's, and moved the d states' centre up by up to 0.4 eV and the anion's p down by up to 0.6 in the five where those were compared, while another choice of orbitals often changes a share by 10 to 60% of itself."}, "notes": ["Our DFT code projects the states on free atoms' orbitals, made orthogonal by Löwdin's method, and our own script averages over energy, so counts and shares are approximate.", "A shell's centre is the mean energy of the middle 80% of its filled states, over all its element's atoms, and its marks are the means around their 10% and 90% points. Its count includes its share of the bonds, so a formally empty shell has one too.", "Energies are from the Fermi level, and states are counted down to −12 eV, or −17 for I 5p and Cl 3p. A shell may have gaps between its marks, so its centre is a mean and needn't be a level. Weight in a distant band can pull a mark far out, and the centre too.", "The U lowers the filled states of the shell that it acts on and raises the empty ones, so these figures depend on its size.", "Densities of states are of both spins, and are converged to about 5%, except beside narrow peaks and in dips. Those at the Fermi level are averaged over about 0.1 eV, so beside a steep edge they take in its tail.", "The rest of the states lies in shells that aren't named, such as most elements' outer s, or in no orbital, as between the atoms. Most metals' empty p shells aren't projected on, so their neighbours' counts and shares take in part of that weight.", "These states are calculated without spin–orbit coupling, which would split I 5p.", "The remaining notes are on the crystal's structure and ground state.", "r²SCAN+U+rVV10 can choose the wrong magnetic order, or give one to a crystal that really has none."], "caution": "The crystal's structure or ground state is in some doubt; see the notes after the results.", "values": {"filled_shells": {"Fe 3d": {"electrons_per_atom": 5.9, "centre_eV": -7.03, "lower_mark_eV": -7.9, "upper_mark_eV": -3.1}, "I 5p": {"electrons_per_atom": 5.0, "centre_eV": -1.67, "lower_mark_eV": -4.3, "upper_mark_eV": -0.3}, "Cl 3p": {"electrons_per_atom": 5.5, "centre_eV": -3.35, "lower_mark_eV": -5.5, "upper_mark_eV": -2.1}}, "states_at_the_fermi_level_per_eV_per_atom": 0.11, "mean_states_per_eV_per_atom_in_ranges_from_the_fermi_level": {"−1.5 to 0 eV": 0.22, "−0.3 to 0 eV": 0.19, "0 to 0.3 eV": 0.03, "0 to 1.5 eV": 0.77}, "shares_at_the_fermi_level_percent": {"I 5p": 93, "Fe 3d": 4, "Cl 3p": 2, "the rest": 2}, "states_at_the_fermi_level_per_eV_per_atom_of_its_element": {"Fe 3d": 0.017, "I 5p": 0.88, "Cl 3p": 0.003}}, "structure": {"cell": {"a": 16.84, "b": 12.368, "c": 5.752, "beta": 111.93}, "sites": [["Fe", "8f", 0.1697, 0.105, 0.0755], ["I", "4e", 0, 0.5287, 0.25], ["Cl", "8f", 0.0698, 0.2091, 0.085], ["Cl", "8f", 0.1471, 0.0731, 0.6614], ["Cl", "8f", 0.2015, 0.3496, 0.7021]], "relaxed_in": "r²SCAN+U+rVV10 (U = 2.5 eV on Fe)", "starting_structure": "a calculated one from the Alexandria database"}, "ground_state": {"method": "r²SCAN+U+rVV10", "program": "our DFT code", "energy_above_hull_meV_per_atom": 119, "magnetic_order": "antiferromagnetic"}, "notes_on_the_results": {"notes": ["Within 1.5 eV of the Fermi level the density of states, per eV and atom and averaged over about 0.1 eV, is highest (2.57) at +0.75 eV. It stays above half of that from +0.63 to +0.88 eV. Within 1.5 eV of the Fermi level it is lowest (0.030) at +0.30 eV.", "The remaining notes are on the crystal's structure and ground state.", "The crystal's relaxation moved far from the starting structure.", "The electrons with a U may settle in several states, and this is the lowest that a search found in this cell.", "The crystal comes out as a metal with its U, which suits insulators: a U favours moments, and an order of charges or orbitals that would open a gap can be missed.", "Spin–orbit coupling takes the ground state's density of states at the Fermi level from 0.11 to 0.14 per eV per atom."]}, "run_times": {"this_property": ["Our DFT code, r²SCAN+U+rVV10 single point with density of states (36 atoms, 45 k-points, 360-point k-mesh for the density of states, spin-polarised): 7.7 min on 16 vCPUs (Intel Xeon)."]}}